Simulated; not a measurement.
{"material": "amorphous Ga₄₅In₃₆Sn₁₁Zn₈ oxide", "nominal_atomic_percent": {"Ga": 17.89, "In": 14.31, "O": 60.24, "Sn": 4.37, "Zn": 3.18}, "how_its_cells_were_made": "The learned potential PET-MAD-S 1.6 cooled 6 melts of about 99 atoms (starting temperature 3200 to 4000 K) at 69 to 87 K/ps, with its pressure corrected to DFT's, to 45% of their starting temperature, and then to 300 K in a few ps. VASP, in r²SCAN+rVV10 without spin, then relaxed each glass's atoms and volume at 0 K. Springs kept the hot anions from pairing. So fast a quench leaves more disorder than a real glass has, and the composition may really crystallise or unmix.", "cell": "Number 6 of 6. One cell's values scatter about the glass's.", "atoms_in_the_cell": {"Ga": 18, "In": 14, "O": 59, "Sn": 4, "Zn": 3}, "structure": {"method": "A learned potential's quench, last relaxed in r²SCAN+rVV10 by our DFT code.", "cubic_cell_side_angstrom": 10.663, "positions_angstrom": {"Ga": [[2.91, 6.4, 2.44], [8.67, 3.1, 7.73], [3.28, 1.44, 4.76], [2.36, 9.27, 7.03], [5.24, 8.64, 8.6], [8.96, 6.18, 8.29], [7.49, 10.02, 0.18], [6.25, 9.06, 5.23], [9.54, 3.22, 0.22], [1.11, 1.43, 7.1], [10.48, 5.5, 2.57], [5.27, 7.86, 1.29], [0.82, 5.08, 10.16], [9.97, 0.41, 1.65], [7.45, 5.79, 0.65], [2.3, 9.76, 1.54], [0.61, 7.97, 4.05], [3.24, 9.31, 4.31]], "In": [[6.5, 2.23, 5.1], [8.95, 10.61, 4.9], [7.94, 5.88, 5.25], [5.34, 0.55, 2.05], [10.27, 8.09, 0.2], [6.29, 2.69, 10.09], [1.97, 2.66, 1.71], [10.34, 3.28, 5.02], [6.91, 0.22, 7.73], [5.07, 4.19, 2.77], [2.76, 7.62, 9.55], [2.3, 4.39, 4.62], [8.01, 3.35, 2.79], [5.98, 5.61, 8.04]], "O": [[3.29, 4.97, 6.5], [4.54, 2.31, 5.79], [3.8, 0.21, 3.37], [6.39, 4.15, 0.97], [6.79, 9.45, 9.29], [5.77, 9.34, 6.95], [8.73, 10.18, 6.94], [2.42, 5.54, 9.36], [4.8, 8.28, 4.46], [9.22, 4.84, 3.92], [0.74, 3.81, 3.01], [0.58, 6.23, 0.89], [5.02, 4.0, 8.87], [3.49, 9.59, 8.62], [9.34, 10.1, 0.22], [1.14, 0.68, 1.57], [10.54, 9.1, 5.29], [1.57, 2.07, 5.37], [9.08, 10.0, 2.89], [8.03, 4.75, 7.19], [8.37, 2.86, 9.54], [1.7, 9.21, 3.22], [7.62, 8.01, 4.54], [0.68, 4.9, 5.81], [6.8, 0.08, 4.77], [8.98, 4.74, 1.24], [6.09, 2.24, 2.96], [10.4, 5.11, 8.7], [6.45, 9.31, 1.73], [8.77, 2.03, 4.46], [0.86, 10.32, 7.57], [3.58, 8.02, 1.95], [7.43, 5.96, 9.46], [1.38, 7.74, 7.84], [6.42, 6.61, 2.07], [9.86, 7.33, 2.97], [4.83, 7.62, 10.2], [3.31, 2.92, 3.4], [8.34, 7.58, 0.76], [2.54, 1.93, 8.19], [1.41, 6.33, 3.49], [2.5, 7.92, 5.54], [1.54, 8.81, 0.13], [9.18, 7.01, 6.62], [9.53, 7.9, 8.97], [6.08, 6.32, 6.12], [9.23, 2.08, 1.61], [3.56, 2.45, 0.22], [6.74, 0.99, 0.56], [5.33, 1.26, 8.83], [3.94, 5.69, 3.93], [3.47, 4.96, 1.44], [3.81, 10.46, 0.63], [6.68, 4.29, 4.25], [7.25, 2.12, 7.05], [3.05, 10.47, 5.78], [4.34, 7.14, 7.81], [0.7, 3.33, 0.06], [10.21, 2.42, 7.05]], "Sn": [[4.16, 6.7, 5.73], [8.05, 8.18, 2.64], [3.55, 0.83, 9.57], [10.12, 8.73, 7.26]], "Zn": [[1.38, 5.72, 7.37], [3.93, 3.19, 7.37], [3.7, 4.37, 10.28]]}}, "density": {"method": "The volume that VASP's r²SCAN+rVV10 gave after the learned potential's quench.", "known_error": "It was 4% from the measured density (root mean square) in 45 oxide glasses and dense films.", "g_per_cm3": 6.13}, "thermal_conductivity": {"method": "Calculated by the harmonic theory of Allen and Feldman, in r²SCAN+rVV10 without spin, by our plane-wave PAW DFT code. That relaxed the cell's atoms again at its volume, to 0.003 eV/Å, and found its force constants by perturbation theory, at 500 eV and Γ. They were interpolated to 4×4×4 wavevectors, with the long-ranged forces of the Born charges. A mode's diffusivity sums its couplings to the others by the heat flux, and we gave that sum's delta function a Gaussian's standard deviation of 1.1 meV, which is four spacings of the lower half of the modes. The modes have Bose–Einstein statistics, and the structure is frozen at every temperature. Anharmonicity, the long free paths of sound waves, any electrons' heat and a film's interfaces are left out.", "known_error": "It usually reads low, and it failed its check on films. For about 55 bulk oxide glasses at room temperature, it gave a median 0.8 of the measured value, and 0.65 to 1.1 for eight in ten. About a quarter of those were measured as diffusivities, which we multiplied by our own heat capacities. For 19 oxide and nitride films the median was 0.8 too, but that range was 0.5 to 1.6, and it predicted the changes between one laboratory's films no better than assuming none. In–Zn and In–Ga–Zn oxides read 0.45 to 0.75, and no oxide of Hf or Zr could be checked. Other temperatures are nearly unchecked, and the cold values can be much lower still, as Si₃N₄'s was at 100 K.", "at_300_k_w_per_m_k": 0.835, "along_x_y_and_z_at_300_k_w_per_m_k": [0.843, 0.822, 0.84], "by_temperature_w_per_m_k": {"100 K": 0.466, "150 K": 0.617, "200 K": 0.718, "250 K": 0.787, "300 K": 0.835, "400 K": 0.893, "500 K": 0.925, "600 K": 0.944}}, "dielectric_response": {"method": "Perturbation theory in r²SCAN+rVV10 by our DFT code, on a shifted 2×2×2 mesh, with the ions' part from the harmonic modes at Γ. One soft mode can dominate that part in a cell.", "known_error": "These weren't themselves checked against measurements. In 356 oxide cells both constants were a median 2% above those of a method in VASP, whose static constant erred by about 25% against measured oxides. That one was 1.6 to 1.8 times too high for five of nine films with much La or Zr, and only 0.4 to 0.6 of the four highest measured constants, those of Nb₂O₅, SrTa₂O₆, LaLuO₃ and a bismuth borate.", "electronic_dielectric_constant": 4.08, "static_dielectric_constant": 14.1, "mean_born_charges_e": {"Ga": 2.97, "In": 3.27, "O": -2.07, "Sn": 4.0, "Zn": 2.22}}, "run_times": ["r²SCAN+rVV10 relaxation, perturbation theory with a field and Allen–Feldman sums in our DFT code (98 atoms): 631 s on 16 vCPUs (AMD EPYC)."]}